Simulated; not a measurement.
{"formula": "KInSe2", "space_group": "C2/c", "property": "an insulator's optical gap, which is its quasiparticle gap less the exciton's binding", "method": {"name": "G₀W₀ with the Wannier–Mott model, starting from the crystal as relaxed in r²SCAN+rVV10", "program": "dft", "as_run": ["Optical gap by G₀W₀, with the Wannier–Mott model in place of the Bethe–Salpeter equation, in the DFT code, from r²SCAN's states on its structure from r²SCAN+rVV10. Spin–orbit coupling, phonons and the ions' screening are left out."], "by_quantity": ["optical gap: G₀W₀ and the Wannier–Mott model, for the lowest exciton, which may be dark or indirect; with the binding by the Wannier–Mott model"], "in_general": "The lowest singlet exciton's binding energy is taken off G₀W₀'s gap from r²SCAN, which copper can make 1 eV too low. Spin–orbit coupling, phonons and the ions' screening are left out. The result missed 45 measured optical gaps above 3 eV by 0.4 eV on average, against HSE06's 0.8. It was 0.3 eV too high in d⁰ and f⁰ oxides under 5 eV, probably partly because our basis is incomplete, and averaged 0.3 too low above 5 eV. The DFT code calculates the quasiparticle levels and solves the equation. Our own scripts extrapolate both in k-points and basis, subtract the binding from the gap, and use the Wannier–Mott formula for an exciton that is too wide.", "caveats": ["No parameter was fitted to measurement, but r²SCAN is G₀W₀'s usual start here because it came nearest to measured gaps in tests, which may have included this crystal."]}, "notes": ["Optical gap by G₀W₀, with the Wannier–Mott model in place of the Bethe–Salpeter equation, in the DFT code, from r²SCAN's states on its structure from r²SCAN+rVV10. Spin–orbit coupling, phonons and the ions' screening are left out."], "caution": "Some of these results are doubtful; see the notes after them.", "structure": {"cell": {"a": 11.438, "b": 11.441, "c": 15.463, "beta": 98.7}, "sites": [["K", "8f", 0.0174, 0.1684, 0.3853], ["K", "8f", 0.232, 0.416, 0.1218], ["In", "8f", 0.1019, 0.1977, 0.6515], ["In", "8f", 0.146, 0.4461, 0.8425], ["Se", "4e", 0, 0.4131, 0.25], ["Se", "4e", 0, 0.9402, 0.25], ["Se", "8f", 0.0587, 0.3107, 0.9495], ["Se", "8f", 0.1989, 0.0599, 0.5505], ["Se", "8f", 0.238, 0.1737, 0.2596]], "relaxed_in": "r²SCAN+rVV10", "starting_structure": "a measured one from the Crystallography Open Database"}, "values": {"optical_gap_by_G₀W₀_and_the_Wannier–Mott_model_in_eV": "3.02 (with the binding by the Wannier–Mott model)", "energy_of_the_lowest_direct_exciton_by_G₀W₀_and_the_Wannier–Mott_model_in_eV": 3.02, "excess_of_the_least_direct_gap_over_the_band_gap_by_G₀W₀_before_the_exciton_in_eV": 0, "binding_energy_of_the_exciton_that_the_optical_gap_counts_in_eV": "0.12 (by the Wannier–Mott model)", "band_gap_by_G₀W₀_before_the_exciton_in_eV": 3.14, "is_found_to_have_a_dark_or_weak_lowest_exciton_with_no_bright_line_within_0.4_eV_(counted_as_no_if_its_brightness_isn't_calculated)": false}, "notes_on_the_results": {"notes": ["Band gap by G₀W₀: 3.14 eV, direct, at Γ. Other k-points, in another valley or along a flat band, lie so near an edge in energy that whether the gap is direct is too close to tell. Taken at face value, the valence band is 0.05 eV lower at a point near k = (0.3, 0.3, 0.3) than at Γ. Here k is in the reciprocal axes of the conventional cell.", "The exciton is too wide for the equation's k-meshes, so its binding there isn't settled. The Wannier–Mott model stands in, with r²SCAN's masses and an electronic permittivity of 4.69 by perturbation theory. It gives a binding energy of 0.12 eV. The exciton's brightness isn't calculated.", "Optical gap: 3.02 eV, with a numerical error of about 0.08 eV.", "Spin–orbit coupling narrows r²SCAN's gap by 0.09 eV, which isn't included."], "on_the_method": {"caveats": ["The exciton is too wide for the equation's k-meshes, so its binding there isn't settled. The Wannier–Mott model stands in, with r²SCAN's masses and an electronic permittivity of 4.69 by perturbation theory. It gives a binding energy of 0.12 eV."], "uncertainty_of_the_calculation": {"optical gap": "0.08 eV"}}}, "run_times": {"this_calculation": ["G₀W₀@r²SCAN quasiparticle energies with their ground state, 3 runs (32 atoms): from 30 s (1 k-point, 2,692 bands, 105 eV screening cutoff) to 36 s (1 k-point, 2,487 bands, 100 eV screening cutoff) on 16 vCPUs (AMD EPYC), summing to 1.7 min.", "G₀W₀@r²SCAN quasiparticle energies with their ground state, 4 runs (32 atoms): from 79 s (4 k-points, 2,487 bands, 100 eV screening cutoff) to 4.0 min (1 k-point, 9,769 bands, 260 eV screening cutoff) on 60 vCPUs (AMD EPYC), summing to 9.0 min.", "r²SCAN+rVV10 single point with band energies (32 atoms, 12 k-points, bands at 3 k-points): 14 s on 16 vCPUs (AMD EPYC).", "r²SCAN single point (32 atoms, 12 k-points): 15 s on 4 vCPUs (AMD EPYC).", "r²SCAN single point (32 atoms, 48 k-points): 14 s on 16 vCPUs (AMD EPYC).", "r²SCAN single point with band energies, 4 runs (32 atoms): from 17 s (12 k-points, bands at 5 k-points) to 43 s (48 k-points, bands at 53 k-points) on 16 vCPUs (AMD EPYC), summing to 2.0 min.", "r²SCAN DFPT permittivity and Born charges with their ground state (32 atoms, 24 k-points, 192-point k-mesh for the field's response in a reduced basis): 18 min on 32 vCPUs (AMD EPYC).", "BSE@r²SCAN singlet and triplet excitons with their ground state and RPA screening, 3 runs (32 atoms, 24 valence and 8 conduction bands, 803 empty bands in the screening, 50 eV screening cutoff): from 3.2 min (9 k-points) to 11 min (18 k-points) on 16 vCPUs (AMD EPYC), summing to 18 min.", "r²SCAN+SOC single point with band energies (32 atoms, 12 k-points, with a search for the band edges over many further k-points): 51 s on 16 vCPUs (AMD EPYC).", "Together these used 25 vCPU-hours."]}}